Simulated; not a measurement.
{"title": "SiH₄(g) → SiH₃* + H*, at the two atoms of one dimer (bare Si and bare Si) on Si(001)-2×1, with one Ga atom in the nearest like top site that isn't bonded to the site", "sort": "dissociative adsorption", "process": "epitaxy on Si from the vapour, or its doping, pretreatment or contamination", "equation": "SiH₄(g) → SiH₃* + H*", "surface": "Si(001)-2×1, with one Ga atom in the nearest like top site that isn't bonded to the site: rows of dimers, eight to a cell. It is clean. The site is the two atoms of one dimer (Si and Si), which are bare. In the equation, * marks a group on the surface.", "molecules": ["silane"], "series": [{"series": "dissociative adsorption, as a guest atom changes (reaction: SiH₄(g) → SiH₃* + H*; crystal: Si; face: (001)-2×1; cover of the other sites: none; at the two atoms of one dimer (bare Si and bare Si))", "what_changes": "a guest atom", "here": "with one Ga atom in the nearest like top site that isn't bonded to the site"}, {"series": "dissociative adsorption, as the reaction changes (crystal: Si; face: (001)-2×1; cover of the other sites: none; a guest atom: with one Ga atom in the nearest like top site that isn't bonded to the site; at the two atoms of one dimer (bare Si and bare Si))", "what_changes": "the reaction", "here": "SiH₄(g) → SiH₃* + H*"}], "method": {"slab": "The slab has 7 atomic layers, and was built at the bulk's r²SCAN+rVV10 lattice constants. Its lowest two layers are held, as is the underside's ending of H. The top's reconstruction and cover were chosen, and weren't tested against others. For this record DFT relaxed all but the 64 held atoms of the slab's 144 (GaSi₁₁₁H₃₂), in a periodic cell of 15.37 by 15.37 Å at 90° (2.36 nm²) that is 25 Å high.", "dft": "Plane-wave PAW DFT in our DFT code, with a cutoff of 510 eV (around which the plane waves fade out), the single k-point (0.25, 0.25), Gaussian smearing of 0.02 eV and a dipole correction. Each gas is one molecule in a box, at the same cutoff. Structures were converged on r²SCAN+rVV10's own forces, to 0.03 eV/Å unless a doubt says otherwise, by our optimiser, in which a learned potential only chooses the next point. Each energy is then a single point with a search for lower electronic states, magnetic ones included. The values in HSE06-D3(BJ), rev-vdW-DF2 and RPBE are such single points on r²SCAN+rVV10's structures, and not those methods' own minima or saddles. RPBE has no dispersion term, so can put a state that dispersion binds, as it does a large adsorbed molecule, far too high.", "search": "Paths were searched with the potential PET-MAD (PET-MAD-S 1.6, learned from r²SCAN without spin), with D3(BJ) added. From 2 choices of reacting atoms it relaxed 200 poses with the bonds half made, tried to climb from 16 of them to saddles, and drove the bonds from 20 other starts, and found 14 paths, repeats included. Some of those tries were on this slab with its other bare atoms of group IV capped by H, since the potential can let them catch the fragments. A saddle from there was only a first guess on the bare slab. 2 of the lowest paths were then tried in DFT. The record gives one that runs downhill from the gas if there is one, and otherwise the lowest, preferring those without side reactions. Each saddle has a negative curvature in DFT, and was followed down on both sides. A lower path, or another reaction altogether, may exist. Any barrier between the gas and the path's start wasn't searched for in DFT.", "zero_point_terms": "They are harmonic, from the vibrations of 11 atoms at and around the reacting bonds, with all the others held. Each is for r²SCAN+rVV10's own states, and needn't suit a method whose value is between others.", "warnings": "The optimiser's points go through the program's interface for dynamics, which can warn of a trajectory's energy whenever the search jumps to an unrelated structure. A real change of electronic state at a given structure shows against its single point, and is then listed as a doubt."}, "known_errors": ["This sort of step missed our check against measurements. Against 3 measured activation energies of hydrides' and HCl's sticking on Si(001) and Ge(001), with zero-point terms added and the lowest of our mechanisms for each, r²SCAN+rVV10 was off by 0.33 eV on average (98% of their mean size), and too low in each. On the same structures the error was 0.26 eV (77%) in HSE06-D3(BJ), 0.21 eV (62%) in rev-vdW-DF2, 0.19 eV (57%) in RPBE. An apparent activation energy of sticking is only a rough measure of the saddle's energy from the gas.", "In 94 random steps of this kind, a second search with two to four times the tries found a path more than 0.1 eV lower, or one with no barrier, in 6, where barriers averaged 1.0 eV. Six slower ones hadn't ended, and neither search can find a mechanism that wasn't among its routes.", "On our structures, mostly of non-metals, VASP's single points repeated 133 of r²SCAN+rVV10's barriers to 0.008 eV on average (1% of their mean size), and 159 reaction energies to 0.012 eV (1%). A finer k-mesh moved such values by under 0.01 eV on average (under 1%), and by 0.17 eV at most.", "Energies are electronic ones, extrapolated to no smearing, with no zero-point, thermal or entropy terms and no spin–orbit coupling. They hold for this slab and coverage, and the slab's size wasn't varied for this case."], "reacting_bonds": {"site_and_mechanism": "SiH₃ goes to a surface Si atom and H to the other", "bonds_to_form": ["Si145–Si12", "H146–Si11"], "bonds_to_break": ["Si145–H146"]}, "outcome": "One saddle was found on the path.", "values": [{"quantity": "barrier", "definition": "The energy of the saddle less that of the adsorbed complex. The path itself starts 0.11 eV above the latter, and no barrier between those two was calculated.", "eV": {"r²SCAN+rVV10": 0.34, "HSE06-D3(BJ)": 0.38, "rev-vdW-DF2": 0.4, "RPBE": 0.2}, "agreement": "The slab's 3 methods with dispersion span 0.06 eV, or 18% of r²SCAN+rVV10's value.", "zero_point_term_to_add_eV": {"r²SCAN+rVV10": -0.02}}, {"quantity": "saddle's energy from the gas", "definition": "The energy of the saddle less that of the reactants apart. It's negative where the saddle lies below the gas's level.", "eV": {"r²SCAN+rVV10": -0.1, "HSE06-D3(BJ)": -0.19, "rev-vdW-DF2": 0.01, "RPBE": 0.35}, "agreement": "The slab's 3 methods with dispersion lie on both sides of zero, and span 0.20 eV. RPBE, without dispersion, has the opposite sign to r²SCAN+rVV10.", "zero_point_term_to_add_eV": {"r²SCAN+rVV10": 0.02}}, {"quantity": "reverse barrier", "definition": "The energy of the saddle less that of the path's end.", "eV": {"r²SCAN+rVV10": 2.18, "HSE06-D3(BJ)": 2.17, "rev-vdW-DF2": 2.06, "RPBE": 2.06}, "agreement": "The slab's 3 methods with dispersion span 0.12 eV, or 6% of r²SCAN+rVV10's value.", "zero_point_term_to_add_eV": {"r²SCAN+rVV10": -0.04}}, {"quantity": "largest rise", "definition": "Each method's own largest rise from one state to a later one, between the reactants and the products, among the states that it calculated. In r²SCAN+rVV10 it's from the adsorbed complex to the saddle.", "eV": {"r²SCAN+rVV10": 0.34, "HSE06-D3(BJ)": 0.38, "rev-vdW-DF2": 0.4, "RPBE": 0.35}, "agreement": "The slab's 3 methods with dispersion span 0.06 eV, or 18% of r²SCAN+rVV10's value.", "zero_point_term_to_add_eV": {"r²SCAN+rVV10": -0.02}}, {"quantity": "adsorption energy", "definition": "The energy of the adsorbed complex less that of the reactants apart. It's negative where the gas binds, before it reacts. Only places near the reacting sites were searched.", "eV": {"r²SCAN+rVV10": -0.44, "HSE06-D3(BJ)": -0.57, "rev-vdW-DF2": -0.39, "RPBE": 0.15}, "agreement": "The slab's 3 methods with dispersion agree on the sign, and span 0.18 eV, or 41% of r²SCAN+rVV10's value. RPBE, without dispersion, has the opposite sign to r²SCAN+rVV10.", "zero_point_term_to_add_eV": {"r²SCAN+rVV10": 0.04}}, {"quantity": "reaction energy", "definition": "The energy of the path's end less that of the reactants apart. It's negative where the step releases energy. The product is the minimum in which this path ends, and may not be the lowest.", "eV": {"r²SCAN+rVV10": -2.28, "HSE06-D3(BJ)": -2.35, "rev-vdW-DF2": -2.05, "RPBE": -1.7}, "agreement": "The slab's 3 methods with dispersion agree on the sign, and span 0.30 eV, or 13% of r²SCAN+rVV10's value. RPBE, without dispersion, has the same sign as r²SCAN+rVV10.", "zero_point_term_to_add_eV": {"r²SCAN+rVV10": 0.06}}], "rate_constants": {"about": "log₁₀ of rates in s⁻¹ over one saddle at one site, by harmonic transition-state theory. Each takes its method's energies, and r²SCAN+rVV10's quantum vibrations of the atoms that the zero-point terms cover, with those under 50 cm⁻¹ raised to that. The spread is that of the methods with dispersion. It isn't the whole error, since tunnelling, other paths, anharmonic motion and the other atoms' entropy are left out. None is given where a barrier is too low for the theory, or from a molecule that the method binds by under 3kT. They haven't been checked against measurements, and aren't rates of growth or etching.", "tables": [{"of": "From the gas over the saddle. It's for a free site and an ideal gas at 1 Torr, and holds while adsorbed molecules mostly desorb again. None is given where they would mostly fill the site.", "rates": [{"celsius": 400, "log10_per_second": {"r²SCAN+rVV10": 3.1, "HSE06-D3(BJ)": 3.7, "rev-vdW-DF2": 2.3, "RPBE": -0.3}, "spread_in_decades": 1.4}, {"celsius": 600, "log10_per_second": {"r²SCAN+rVV10": 3.1, "HSE06-D3(BJ)": 3.6, "rev-vdW-DF2": 2.4, "RPBE": 0.5}, "spread_in_decades": 1.2}, {"celsius": 800, "log10_per_second": {"r²SCAN+rVV10": 3.1, "HSE06-D3(BJ)": 3.5, "rev-vdW-DF2": 2.6, "RPBE": 1.0}, "spread_in_decades": 0.9}, {"celsius": 1000, "log10_per_second": {"r²SCAN+rVV10": 3.2, "HSE06-D3(BJ)": 3.5, "rev-vdW-DF2": 2.7, "RPBE": 1.4}, "spread_in_decades": 0.8}]}, {"of": "From the adsorbed complex over the saddle. The molecule can desorb instead, so this doesn't rank gases by how readily they react.", "rates": [{"celsius": 400, "log10_per_second": {"r²SCAN+rVV10": 9.7, "HSE06-D3(BJ)": 9.4, "rev-vdW-DF2": 9.2, "RPBE": null}, "spread_in_decades": 0.5}, {"celsius": 600, "log10_per_second": {"r²SCAN+rVV10": 10.3, "HSE06-D3(BJ)": 10.0, "rev-vdW-DF2": 9.9, "RPBE": null}, "spread_in_decades": 0.4}, {"celsius": 800, "log10_per_second": {"r²SCAN+rVV10": 10.6, "HSE06-D3(BJ)": 10.4, "rev-vdW-DF2": 10.3, "RPBE": null}, "spread_in_decades": 0.3}, {"celsius": 1000, "log10_per_second": {"r²SCAN+rVV10": 10.9, "HSE06-D3(BJ)": 10.7, "rev-vdW-DF2": 10.6, "RPBE": null}, "spread_in_decades": 0.3}]}, {"of": "Backwards from the path's end over the saddle.", "rates": [{"celsius": 400, "log10_per_second": {"r²SCAN+rVV10": -3.5, "HSE06-D3(BJ)": -3.4, "rev-vdW-DF2": -2.6, "RPBE": -2.6}, "spread_in_decades": 0.9}, {"celsius": 600, "log10_per_second": {"r²SCAN+rVV10": 0.2, "HSE06-D3(BJ)": 0.3, "rev-vdW-DF2": 0.9, "RPBE": 0.9}, "spread_in_decades": 0.7}, {"celsius": 800, "log10_per_second": {"r²SCAN+rVV10": 2.5, "HSE06-D3(BJ)": 2.6, "rev-vdW-DF2": 3.1, "RPBE": 3.1}, "spread_in_decades": 0.6}, {"celsius": 1000, "log10_per_second": {"r²SCAN+rVV10": 4.1, "HSE06-D3(BJ)": 4.2, "rev-vdW-DF2": 4.6, "RPBE": 4.6}, "spread_in_decades": 0.5}]}]}, "notes": ["HSE06-D3(BJ)'s values are less sure, since the program warned of the surface before the step, the saddle, the path's end and the adsorbed complex (dispersion reference change)."], "states": {"about": "All of these are r²SCAN+rVV10's, unless a key names another method. An atom's number is its place in the cell, and a bonded neighbour is any atom within about 1.3 times the sum of the covalent radii, which at a saddle can be a mere contact. Energies count from the surface before the step, with any arriving gas far away. An imaginary wavenumber is from DFT's curvature along a direction that the optimiser's model gave, so its size is a lower limit. Stiff vibrations are the harmonic ones above 1300 cm⁻¹, of the atoms around the reacting bonds alone. Bader's charges are left out where their basins were doubtful, and on a slab with covalent bonds between like atoms, where their signs can mislead. Löwdin's are on another scale, and are too positive by the electrons that their orbitals miss, as their mean shows. Atoms' moments are Hirshfeld's. A slab's gap and edges are those of the whole thin slab at its k-points, surface states and underside included, so they aren't the material's own. Those points omit Γ, so they can overstate even the slab's gap, and serve only to compare states. Where a molecule has no bound empty level, its LUMO is a state of its box. The dipole is the whole cell's, and is positive where its positive end is on top.", "in_order": [{"state": "the surface before the step", "is": "a minimum", "bonded_neighbours_Å": {"Si11": "Si23 2.31, Si27 2.31, Si12 2.33", "Si12": "Si11 2.33, Si28 2.38, Si24 2.39"}, "loewdin_charges_e": {"Si11": 0.24, "Si12": -0.13, "mean of all atoms": 0.04}, "moments_muB": {"cell": 1.0, "Si8": 0.57}, "gap_eV": {"r²SCAN+rVV10": 0.56, "HSE06-D3(BJ)": 0.92}, "band_edges_from_the_vacuum_eV": {"r²SCAN+rVV10": {"highest_filled": -5.21, "lowest_empty": -4.65}, "HSE06-D3(BJ)": {"highest_filled": -5.36, "lowest_empty": -4.44}}, "dipole_e_Å": -0.23}, {"state": "the arriving gas", "is": "a molecule of SiH₄", "lengths_Å": {"Si145–H146": 1.48}, "stiff_vibrations_per_cm": [2237, 2242, 2243, 2244], "bonded_neighbours_Å": {"Si145": "H148 1.48, H147 1.48, H146 1.48, H149 1.48", "H146": "Si145 1.48"}, "loewdin_charges_e": {"Si145": 0.56, "H146": -0.08, "mean of all atoms": 0.05}, "homo_lumo_gap_eV": {"r²SCAN+rVV10": 8.81, "HSE06-D3(BJ)": 9.0}}, {"state": "the adsorbed complex", "is": "a minimum off the path, the lowest that was found with the gas whole, which may lie at another site", "energy_eV": -0.44, "lengths_Å": {"Si145–H146": 1.56, "H146–Si9": 1.81, "Si145–Si9": 3.0}, "stiff_vibrations_per_cm": [1786, 2239, 2270, 2286], "bonded_neighbours_Å": {"Si9": "H146 1.81, Si21 2.35, Si25 2.35, Si10 2.40", "Si145": "H149 1.47, H147 1.47, H148 1.48, H146 1.56", "H146": "Si145 1.56, Si9 1.81"}, "loewdin_charges_e": {"Si9": 0.24, "Si145": 0.66, "H146": -0.07, "mean of all atoms": 0.04}, "moments_muB": {"cell": 1.0, "Si8": 0.57}, "gap_eV": {"r²SCAN+rVV10": 0.66, "HSE06-D3(BJ)": 1.01}, "dipole_e_Å": 0.04, "other_bonds_since_the_reactants": "Si9–H146 formed"}, {"state": "the path's start", "is": "a minimum", "energy_eV": -0.33, "lengths_Å": {"Si145–Si12": 3.69, "H146–Si11": 1.85, "Si145–H146": 1.54}}, {"state": "the saddle", "is": "a saddle", "energy_eV": -0.1, "lengths_Å": {"Si145–Si12": 2.82, "H146–Si11": 1.61, "Si145–H146": 1.7}, "angles_deg": {"H146–Si145–Si12": 81, "Si145–H146–Si11": 116}, "imaginary_wavenumber_per_cm": 177, "stiff_vibrations_per_cm": [1695, 2124, 2209, 2250], "bonded_neighbours_Å": {"Si11": "H146 1.61, Si23 2.33, Si27 2.34, Si12 2.38, Si145 2.81", "Si12": "Si28 2.37, Si24 2.38, Si11 2.38, Si145 2.82", "Si145": "H149 1.48, H148 1.48, H147 1.50, H146 1.70, Si11 2.81, Si12 2.82", "H146": "Si11 1.61, Si145 1.70"}, "loewdin_charges_e": {"Si11": 0.23, "Si12": -0.18, "Si145": 0.64, "H146": -0.05, "mean of all atoms": 0.04}, "moments_muB": {"cell": 1.0, "Si8": 0.56}, "gap_eV": {"r²SCAN+rVV10": 0.54, "HSE06-D3(BJ)": 0.91}, "dipole_e_Å": -0.02}, {"state": "the path's end", "is": "a minimum", "energy_eV": -2.28, "lengths_Å": {"Si145–Si12": 2.34, "H146–Si11": 1.49, "Si145–H146": 3.97}, "stiff_vibrations_per_cm": [2159, 2188, 2208, 2216], "bonded_neighbours_Å": {"Si11": "H146 1.49, Si23 2.34, Si27 2.35, Si12 2.41", "Si12": "Si145 2.34, Si28 2.36, Si24 2.37, Si11 2.41", "Si145": "H148 1.49, H147 1.49, H149 1.49, Si12 2.34", "H146": "Si11 1.49"}, "loewdin_charges_e": {"Si11": 0.17, "Si12": 0.02, "Si145": 0.42, "H146": -0.04, "mean of all atoms": 0.04}, "moments_muB": {"cell": 1.0, "Si8": 0.57}, "gap_eV": {"r²SCAN+rVV10": 0.61, "HSE06-D3(BJ)": 0.98}, "dipole_e_Å": -0.14}]}, "structures": {"about": "Positions in Å of the reacting groups and the atoms that hold them, with the vacuum along +z. The slab is periodic in its plane, so two bonded atoms may be printed a cell apart. The minima and saddles are r²SCAN+rVV10's.", "the path's start": "Si11 8.67 7.76 14.65; Si12 10.97 7.69 15.28; Si23 7.73 5.81 13.79; Si24 11.46 5.85 13.82; Si27 7.81 9.73 13.77; Si28 11.43 9.50 13.80; Si145 8.18 7.65 17.69; H146 7.75 7.92 16.24; H147 6.89 7.67 18.44; H148 8.80 6.31 17.71; H149 9.09 8.73 18.09", "the saddle": "Si11 8.58 7.75 14.72; Si12 10.93 7.69 15.16; Si23 7.73 5.79 13.78; Si24 11.46 5.81 13.80; Si27 7.82 9.74 13.77; Si28 11.44 9.54 13.78; Si145 9.27 7.73 17.44; H146 8.07 7.79 16.24; H147 8.04 7.78 18.29; H148 9.86 6.39 17.69; H149 10.02 8.95 17.80", "the path's end": "Si11 8.40 7.74 15.00; Si12 10.81 7.69 15.00; Si23 7.74 5.85 13.79; Si24 11.46 5.78 13.77; Si27 7.82 9.68 13.80; Si28 11.43 9.58 13.73; Si145 11.80 7.80 17.11; H146 7.89 7.74 16.40; H147 11.30 8.98 17.85; H148 11.52 6.56 17.89; H149 13.27 7.92 16.94"}, "run_times": ["relaxations with the learned potential PET-MAD and D3(BJ) (144 atoms): 64 s on 8 vCPUs (AMD EPYC).", "r²SCAN+rVV10 relaxation in our DFT code, with the learned potential PET-MAD choosing the steps, 8 runs (144 to 149 atoms): 328 to 1,685 s each on 16 vCPUs (AMD EPYC, Intel Xeon).", "r²SCAN+rVV10 single point in our DFT code, with a search for lower electronic states, 11 runs (144 to 149 atoms): 160 to 262 s each on 16 vCPUs (AMD EPYC, Intel Xeon).", "search for the step's paths with the learned potential PET-MAD and D3(BJ), 2 runs (149 to 162 atoms): 2,563 to 4,153 s each on 16 vCPUs (AMD EPYC).", "r²SCAN+rVV10 relaxation of a molecule in our DFT code, with the learned potential PET-MAD choosing the steps (5 atoms): 19 s on 8 vCPUs (AMD EPYC).", "r²SCAN+rVV10 single point of a molecule in our DFT code, with a search for lower electronic states (5 atoms): 20 s on 8 vCPUs (AMD EPYC).", "r²SCAN+rVV10 search for saddles and their ends in our DFT code, with the learned potential PET-MAD choosing the steps (149 atoms): 2,952 s on 16 vCPUs (Intel Xeon).", "rev-vdW-DF2 single point of a molecule in our DFT code, with a search for lower electronic states (5 atoms): 10 s on 8 vCPUs (AMD EPYC).", "RPBE single point of a molecule in our DFT code, with a search for lower electronic states (5 atoms): 6 s on 8 vCPUs (AMD EPYC).", "HSE06-D3(BJ) single point of a molecule in our DFT code, with a search for lower electronic states (5 atoms): 15 s on 8 vCPUs (AMD EPYC).", "rev-vdW-DF2 single point in our DFT code, with a search for lower electronic states (144 atoms): 137 s on 16 vCPUs (AMD EPYC).", "RPBE single point in our DFT code, with a search for lower electronic states (144 atoms): 101 s on 16 vCPUs (AMD EPYC).", "HSE06-D3(BJ) single point in our DFT code, with a search for lower electronic states (144 atoms): 21 s on one H200.", "rev-vdW-DF2 single points on 3 structures in our DFT code, with a search for lower electronic states (149 atoms): 445 s on 16 vCPUs (AMD EPYC).", "RPBE single points on 3 structures in our DFT code, with a search for lower electronic states (149 atoms): 336 s on 16 vCPUs (AMD EPYC).", "HSE06-D3(BJ) single points on 3 structures in our DFT code, with a search for lower electronic states (149 atoms): 66 s on one H200.", "r²SCAN+rVV10 force constants by finite differences in our DFT code, 4 runs (144 to 149 atoms): 1,314 to 2,033 s each on 16 vCPUs (AMD EPYC).", "r²SCAN+rVV10 force constants by finite differences in our DFT code (5 atoms): 48 s on 8 vCPUs (AMD EPYC)."]}